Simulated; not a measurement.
{"formula": "Rb2LaCeSe4", "space_group": "P2/m", "property": "electric field gradients and quadrupole couplings", "method": {"name": "r²SCAN+rVV10", "program": "dft", "known_error": "In our tests on 74 crystals, none a known magnet or with a U, 83 quadrupole couplings lay typically 10% from the measured ones, but small ones can be far off, and in four salts with nearly degenerate d orbitals Fe's Mössbauer splittings were mostly 1.6 to 3 times too large."}, "notes": ["The gradients are for atoms at rest. Vzz is the tensor's principal value of largest size. A coupling is the size of eQVzz/h, for the isotope's tabulated quadrupole moment Q (Stone, IAEA, INDC(NDS)-0833, 2021). A site's number counts its element's sites in the structure's order.", "Spin–orbit coupling is left out, which can move the gradients at and beside Ce. In our tests it moved some heavy elements' by next to nothing, and Bi's in Bi₂Se₃ by over half.", "The gradients are those of the magnetic state, whose order, uneven filling of the orbitals or slight distortion can give a site a gradient or an asymmetry that the structure's symmetry forbids. Where it makes a site's atoms differ, the largest is given. An NQR line leaves out the hyperfine field of that order, which would split it.", "The remaining notes are on the crystal's structure and ground state.", "r²SCAN leaves the 4f electron of trivalent Ce at the Fermi level, which can make an insulator a metal. A partly filled 4f shell has several states in r²SCAN, and a calculation can end in one that is up to 0.1 eV per atom above the lowest.", "r²SCAN+rVV10 can choose the wrong magnetic order, or give one to a crystal that really has none."], "caution": "The crystal's structure or ground state is in some doubt; see the notes after the results.", "values": {"sites": {"Rb1": {"Vzz_1e21_V_per_m2": -3.81, "asymmetry": 0.05, "isotope": "87Rb", "quadrupole_coupling_size_MHz": 12.3, "highest_NQR_line_MHz": 6.16}, "Rb2": {"Vzz_1e21_V_per_m2": -3.99, "asymmetry": 0.05, "isotope": "87Rb", "quadrupole_coupling_size_MHz": 12.9, "highest_NQR_line_MHz": 6.44}, "La": {"Vzz_1e21_V_per_m2": 4.54, "asymmetry": 0.08, "Vzz_axis": "at 56° to its shortest bond (to Se)", "isotope": "139La", "quadrupole_coupling_size_MHz": 22.6, "highest_NQR_line_MHz": 4.84}, "Ce": {"Vzz_1e21_V_per_m2": null}, "Se1": {"Vzz_1e21_V_per_m2": 0.81, "asymmetry": 0.69}, "Se2": {"Vzz_1e21_V_per_m2": -0.66, "asymmetry": 0.49}}}, "structure": {"cell": {"a": 7.651, "b": 4.417, "c": 8.28, "beta": 107.94}, "sites": [["Rb", "1a", 0, 0, 0], ["Rb", "1e", 0.5, 0.5, 0], ["La", "1f", 0, 0.5, 0.5], ["Ce", "1g", 0.5, 0, 0.5], ["Se", "2m", 0.2371, 0, 0.7045], ["Se", "2n", 0.2678, 0.5, 0.2966]], "relaxed_in": "r²SCAN+rVV10", "starting_structure": "a calculated one from the Alexandria database"}, "ground_state": {"method": "r²SCAN+rVV10", "program": "dft", "energy_above_hull_meV_per_atom": 0, "magnetic_order": "antiferromagnetic", "kind_of_order_is_decided_in_this_method": false}, "notes_on_the_results": {"notes": ["In 10²¹ V/m², Vzz comes out as +3.47 (asymmetry 0.05) at Ce. That isn't given as a value, since the f shell may be partly filled, and this calculation can't be relied on for which of its orbitals are filled.", "The remaining notes are on the crystal's structure and ground state.", "The magnetic order is undecided, since the lowest states are too close to rank with confidence.", "The gap depends on the order: in r²SCAN+rVV10 and on the same k-points, another state, with a net moment of 1.0 μB per formula unit, has a gap that is 0.08 eV narrower.", "Beside the open 4f shell of trivalent Ce, the gap in r²SCAN+rVV10 usually opens at the 4f levels, and one of this size was typically a third of HSE06's in our tests."]}, "run_times": {"this_property": ["r²SCAN+rVV10 single point with electric field gradients (16 atoms, 80 k-points, spin-polarised): 69 s on 16 vCPUs (Intel Xeon)."]}}